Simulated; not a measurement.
{"material": "amorphous Sn₄₉In₃₅Ge₁₆ oxide", "nominal_atomic_percent": {"Ge": 5.66, "In": 12.39, "O": 64.6, "Sn": 17.35}, "how_its_cells_were_made": "The learned potential PET-MAD-S 1.6 cooled 6 melts of about 98 atoms (starting temperature 3500 to 4000 K) at 77 to 89 K/ps, with its pressure corrected to DFT's, to 45% of their starting temperature, and then to 300 K in a few ps. VASP, in r²SCAN+rVV10 without spin, then relaxed each glass's atoms and volume at 0 K. Springs kept the hot anions from pairing. So fast a quench leaves more disorder than a real glass has, and the composition may really crystallise or unmix.", "cell": "Number 6 of 6. One cell's values scatter about the glass's.", "atoms_in_the_cell": {"Ge": 5, "In": 12, "O": 62, "Sn": 17}, "structure": {"method": "A learned potential's quench, last relaxed in r²SCAN+rVV10 by our DFT code.", "cubic_cell_side_angstrom": 10.742, "positions_angstrom": {"Ge": [[8.09, 0.4, 6.97], [0.74, 5.63, 2.03], [0.19, 0.47, 2.14], [9.28, 2.59, 4.16], [5.54, 0.72, 3.33]], "In": [[8.65, 7.94, 8.62], [8.49, 10.03, 3.7], [0.44, 9.51, 6.6], [10.39, 10.51, 9.8], [5.26, 4.15, 8.25], [0.75, 6.49, 8.66], [3.31, 9.68, 1.48], [0.48, 8.3, 3.53], [7.93, 6.19, 3.7], [10.47, 2.29, 7.41], [8.81, 4.81, 10.72], [6.43, 8.47, 6.37]], "O": [[5.01, 3.58, 1.02], [0.44, 6.1, 3.76], [9.03, 1.79, 5.71], [1.6, 2.63, 6.41], [7.16, 6.91, 7.57], [6.44, 7.59, 4.38], [6.57, 4.28, 6.32], [4.61, 5.7, 9.76], [3.96, 2.83, 9.25], [5.93, 5.09, 3.58], [8.91, 7.97, 3.16], [1.29, 2.01, 8.85], [8.35, 3.92, 3.46], [9.36, 5.91, 9.05], [0.26, 7.23, 1.5], [9.66, 2.99, 9.6], [3.76, 8.74, 3.35], [1.4, 9.85, 2.39], [1.59, 4.96, 9.93], [10.04, 8.47, 10.12], [2.55, 3.03, 0.73], [7.23, 4.16, 9.05], [10.24, 9.64, 4.77], [0.11, 3.43, 4.43], [9.65, 9.91, 1.74], [1.19, 9.92, 8.54], [5.4, 9.27, 0.84], [8.21, 6.12, 1.47], [3.63, 6.0, 4.58], [1.29, 1.73, 2.71], [7.5, 10.18, 5.61], [4.26, 5.36, 6.91], [3.52, 10.69, 7.43], [4.5, 2.72, 6.7], [5.94, 1.19, 10.25], [10.6, 4.32, 1.23], [9.79, 0.25, 7.61], [2.52, 7.58, 8.15], [4.92, 6.43, 1.5], [7.41, 8.12, 10.48], [1.39, 5.65, 6.7], [0.25, 1.15, 0.47], [4.4, 8.36, 6.19], [2.46, 5.58, 1.98], [6.13, 2.33, 3.71], [10.32, 7.77, 7.37], [7.78, 3.15, 0.82], [9.82, 4.18, 7.03], [8.89, 5.99, 5.52], [3.48, 3.29, 4.06], [7.43, 9.7, 8.06], [1.87, 8.31, 5.38], [1.89, 0.29, 5.23], [3.07, 8.18, 10.7], [4.86, 0.25, 4.85], [7.43, 1.76, 7.82], [5.13, 8.85, 8.98], [6.83, 10.55, 2.67], [4.24, 0.85, 2.11], [9.45, 1.23, 3.07], [3.16, 0.17, 10.42], [8.36, 0.3, 10.22]], "Sn": [[4.8, 7.01, 3.38], [7.72, 2.17, 9.77], [1.94, 2.18, 4.47], [0.79, 3.04, 10.53], [4.15, 1.81, 0.3], [3.08, 9.39, 8.98], [6.57, 3.63, 2.32], [4.79, 4.18, 5.26], [3.04, 6.81, 6.36], [5.05, 7.53, 10.58], [3.01, 1.87, 7.7], [3.42, 4.87, 0.41], [3.39, 9.76, 5.17], [9.09, 8.0, 1.12], [8.07, 5.13, 7.3], [6.58, 10.0, 10.06], [10.71, 5.16, 5.48]]}}, "density": {"method": "The volume that VASP's r²SCAN+rVV10 gave after the learned potential's quench.", "known_error": "It was 4% from the measured density (root mean square) in 45 oxide glasses and dense films.", "g_per_cm3": 6.36}, "thermal_conductivity": {"method": "Calculated by the harmonic theory of Allen and Feldman, in r²SCAN+rVV10 without spin, by our plane-wave PAW DFT code. That relaxed the cell's atoms again at its volume, to 0.003 eV/Å, and found its force constants by perturbation theory, at 500 eV and Γ. They were interpolated to 4×4×4 wavevectors, with the long-ranged forces of the Born charges. A mode's diffusivity sums its couplings to the others by the heat flux, and we gave that sum's delta function a Gaussian's standard deviation of 1.1 meV, which is four spacings of the lower half of the modes. The modes have Bose–Einstein statistics, and the structure is frozen at every temperature. Anharmonicity, the long free paths of sound waves, any electrons' heat and a film's interfaces are left out.", "known_error": "It usually reads low, and it failed its check on films. For about 55 bulk oxide glasses at room temperature, it gave a median 0.8 of the measured value, and 0.65 to 1.1 for eight in ten. About a quarter of those were measured as diffusivities, which we multiplied by our own heat capacities. For 19 oxide and nitride films the median was 0.8 too, but that range was 0.5 to 1.6, and it predicted the changes between one laboratory's films no better than assuming none. In–Zn and In–Ga–Zn oxides read 0.45 to 0.75, and no oxide of Hf or Zr could be checked. Other temperatures are nearly unchecked, and the cold values can be much lower still, as Si₃N₄'s was at 100 K.", "at_300_k_w_per_m_k": 0.76, "along_x_y_and_z_at_300_k_w_per_m_k": [0.753, 0.792, 0.734], "by_temperature_w_per_m_k": {"100 K": 0.432, "150 K": 0.562, "200 K": 0.652, "250 K": 0.715, "300 K": 0.76, "400 K": 0.815, "500 K": 0.846, "600 K": 0.864}}, "dielectric_response": {"method": "Perturbation theory in r²SCAN+rVV10 by our DFT code, on a shifted 2×2×2 mesh, with the ions' part from the harmonic modes at Γ. One soft mode can dominate that part in a cell.", "known_error": "These weren't themselves checked against measurements. In 356 oxide cells both constants were a median 2% above those of a method in VASP, whose static constant erred by about 25% against measured oxides. That one was 1.6 to 1.8 times too high for five of nine films with much La or Zr, and only 0.4 to 0.6 of the four highest measured constants, those of Nb₂O₅, SrTa₂O₆, LaLuO₃ and a bismuth borate.", "electronic_dielectric_constant": 4.19, "static_dielectric_constant": 15.1, "mean_born_charges_e": {"Ge": 3.59, "In": 3.32, "O": -2.05, "Sn": 4.07}}, "run_times": ["r²SCAN+rVV10 relaxation, perturbation theory with a field and Allen–Feldman sums in our DFT code (96 atoms): 640 s on 16 vCPUs (AMD EPYC)."]}